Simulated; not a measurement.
{"formula": "PbMoO4", "space_group": "I4_1/a", "property": "effective masses", "method": {"name": "r²SCAN without spin–orbit coupling or phonons, as the bare bands' conductivity masses, averaged over each edge's carriers at 300 K", "program": "The DFT code and BoltzTraP2 26.3.1", "known_error": "Without spin–orbit coupling, masses in compounds of Tl, Pb, Bi, Po or At can be far off, and in our tests on two lead chalcogenides were about four times the measured ones or more."}, "notes": ["A carrier's mass is the harmonic mean over directions.", "The distance to the next band is the least at one k-point, among the states within 0.1 eV of the edge.", "Spin–orbit coupling on its heavy atoms can change the masses markedly.", "Coordinates of k are in the reciprocal axes of the conventional cell.", "The remaining notes are on the crystal's structure and ground state.", "The gap in r²SCAN is typically 20 to 30% too narrow, by our tests.", "With spin–orbit coupling a gap in r²SCAN is usually too narrow, so it needn't be nearer the real one than the gap without."], "caution": "The crystal's structure or ground state is in some doubt; see the notes after the results.", "values": {"electron_mass_mₑ": 1.2, "electron_masses_by_direction_mₑ": {"in the ab plane": 0.8, "along c": 18}, "electron_density_of_states_mass_mₑ": 4.7, "effective_density_of_conduction_states_at_300_K_per_cm3": 2.5e+20, "conduction_bottom_at": "near k = (0.47, 0.03, 0.08)", "distance_to_the_next_conduction_band_eV": 0.44, "hole_mass_mₑ": 1.6, "hole_masses_by_direction_mₑ": {"in the ab plane": 1.2, "along c": 3.6}, "hole_density_of_states_mass_mₑ": 4.6, "effective_density_of_valence_states_at_300_K_per_cm3": 2.5e+20, "valence_top_at": "near k = (0.34, 0.4, 0)", "distance_to_the_next_valence_band_eV": 0.2}, "structure": {"origin_choice": 2, "cell": {"a": 5.455, "c": 12.065}, "sites": [["Pb", "4a", 0, 0.25, 0.125], ["Mo", "4b", 0, 0.25, 0.625], ["O", "16f", 0.1385, 0.0166, 0.7063]], "relaxed_in": "r²SCAN", "starting_structure": "a measured one from the Crystallography Open Database"}, "ground_state": {"method": "r²SCAN", "program": "dft", "energy_above_hull_meV_per_atom": 0, "magnetic_order": "none"}, "notes_on_the_results": {"notes": ["The remaining notes are on the crystal's structure and ground state.", "Learned potentials relaxed some other structures of this formula and put them higher, and DFT didn't calculate them, so one may still be lower."]}, "run_times": {"this_property": ["r²SCAN single point with band energies, 3 runs (12 atoms, 75 k-points): from 7 s (bands at 2 k-points) to 13 s (bands at 49 k-points) on 4 vCPUs (AMD EPYC), summing to 32 s.", "r²SCAN single point with band energies, 4 runs (12 atoms, 75 k-points): from 11 s (bands at 269 k-points) to 15 s (bands at 320 k-points) on 16 vCPUs, summing to 51 s.", "BoltzTraP2, band interpolation and Boltzmann transport (12 atoms, 4 bands, 597 irreducible k-points): 16 s on 4 vCPUs (AMD EPYC).", "Together these used 17 vCPU-minutes."]}}